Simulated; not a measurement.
{"formula": "AgSeO3", "space_group": "P2_1/m", "property": "band gap", "method": {"name": "HSE06, without phonons or spin–orbit coupling", "program": "dft", "known_error": "In our tests HSE06 left no gap in two magnets that are measured to have one of about 1 eV or more."}, "notes": ["The calculation keeps the crystal's symmetry, so it could miss a gap that needs orbitals or charges to order, or atoms to pair.", "The remaining notes are on the crystal's structure and ground state.", "Without a U, r²SCAN+rVV10 can turn an insulating oxide or halide with moments into a metal.", "r²SCAN+rVV10 can give a metal moments that are too large, or that the real one lacks, and can choose the wrong order."], "caution": "The crystal's structure or ground state is in some doubt; see the notes after the results.", "values": {"band_gap_eV": 0.0, "sizes_of_the_largest_moments_within_atomic_spheres_μB": {"Ag": 0.23}}, "structure": {"cell": {"a": 3.738, "b": 5.32, "c": 7.098, "beta": 95.05}, "sites": [["Ag", "2e", 0.2283, 0.25, 0.3438], ["Se", "2e", 0.3021, 0.25, 0.8269], ["O", "2e", 0.7315, 0.25, 0.9251], ["O", "4f", 0.2776, 0.003, 0.6736]], "relaxed_in": "r²SCAN+rVV10", "starting_structure": "a calculated one from the Alexandria database"}, "ground_state": {"method": "r²SCAN+rVV10", "program": "dft", "energy_above_hull_meV_per_atom": 125, "band_gap_eV": 0.0, "magnetic_order": "ferromagnetic", "kind_of_order_is_decided_in_this_method": false}, "notes_on_the_results": {"notes": ["Neither spin has a gap at the Fermi level in HSE06.", "The remaining notes are on the crystal's structure and ground state.", "Another structure of this formula, one built by analogy in space group Pnma, lies 105 meV per atom below the crystal.", "The magnetic order is undecided, since the lowest states are too close to rank with confidence."]}, "run_times": {"this_property": ["HSE06 single point with band energies (10 atoms, 112 k-points, bands at 10 k-points, spin-polarised): 36 s on 16 vCPUs (AMD EPYC).", "PBEsol+U single point (10 atoms, 16 k-points, spin-polarised): 12 s on 4 vCPUs (Intel Xeon).", "HSE06 single point (10 atoms, 112 k-points, spin-polarised): 69 s on 16 vCPUs (Intel Xeon).", "Together these used 29 vCPU-minutes."]}}